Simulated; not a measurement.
{"formula": "Sc2MnRh5B2", "space_group": "P4/mbm", "property": "a calculation that gave no result", "of": {"calculation": "magnetocrystalline anisotropy", "settings": {"functional": "r2SCAN", "self-consistent": false}}, "method": {"name": "magnetocrystalline anisotropy, for the crystal as relaxed in r²SCAN", "program": "dft"}, "notes": ["The remaining notes are on the crystal's structure and ground state.", "r²SCAN can give a metal moments that are too large, or that the real one lacks, and can choose the wrong order."], "caution": "The crystal's structure or ground state is in some doubt; see the notes after the results.", "structure": {"cell": {"a": 9.33, "c": 3.046}, "sites": [["Sc", "4g", 0.1757, 0.6757, 0], ["Mn", "2a", 0, 0, 0], ["Rh", "2c", 0, 0.5, 0.5], ["Rh", "8j", 0.0707, 0.2189, 0.5], ["B", "4g", 0.3752, 0.8752, 0]], "relaxed_in": "r²SCAN", "starting_structure": "a measured one from the Crystallography Open Database"}, "ground_state": {"method": "r²SCAN", "program": "dft", "energy_above_hull_meV_per_atom": 0, "magnetic_order": "ferromagnetic", "kind_of_order_is_decided_in_this_method": false}, "notes_on_the_results": {"notes": ["The anisotropy is not settled, since the spins' response to spin–orbit coupling comes out unstable. An unstable response may be the method's fault, or the calculated collinear order may be no minimum.", "The remaining notes are on the crystal's structure and ground state.", "The magnetic order is undecided, since the lowest states are too close to rank with confidence."]}, "run_times": {"this_calculation": ["r²SCAN single point with force-theorem magnetic anisotropy, stopped by an error, 3 runs (20 atoms, 162 k-points, spin-polarised): 51 s to 2.4 min each on 16 vCPUs (AMD EPYC), summing to 4.4 min."]}}